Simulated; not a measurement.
{"formula": "Ca5Ag2Cd", "space_group": "I4/mcm", "property": "relaxed structure and formation energy", "method": {"name": "r²SCAN", "program": "dft", "known_error": "On alloys and other crystals with few anions or none in our tests, it missed measured formation enthalpies by 0.05 eV per atom and volumes by 1.5% on average. Its competing phases and elements may have used any of our builds. Put on one zero, their energies agreed within 0.13 meV per atom in nine of ten, but about one magnetic run in fifty ended in another state."}, "notes": ["A learned potential took the relaxation's first steps, and DFT finished it. No distortion of lower symmetry was looked for, except any that an order of spins or orbitals brings, so the crystal may be unstable against one.", "The hull is built from a list of measured and predicted phases of these elements, in the same method. Most of those were relaxed by a learned potential and then loosely by DFT, which in a few left the potential's cell as it was.", "In our tests the cohesive energies of 22 transition metals missed by 0.4 eV per atom on average, and a compound carries its elements' errors in proportion.", "The states at the Fermi level are averaged over about 0.1 eV.", "A label such as Ca1 counts that element's sites, in the structure's order.", "The formation energy is relative to fcc Ca, fcc Ag and hcp Cd.", "Our list of phases has no other structure of this formula, so none was compared."], "structure": {"cell": {"a": 8.097, "c": 14.843}, "sites": [["Ca", "4c", 0, 0, 0], ["Ca", "16l", 0.1681, 0.6681, 0.143], ["Ag", "8h", 0.3756, 0.8756, 0], ["Cd", "4a", 0, 0, 0.25]], "relaxed_in": "r²SCAN", "before_relaxation": {"source": "a calculated one from the Materials Cloud three-dimensional crystals database, as copied in the data set Massive Atomic Diversity", "space_group": "I4/mcm", "cell": {"a": 8.005, "c": 14.583}, "sites": [["Ca", "4c", 0, 0, 0], ["Ca", "16l", 0.1674, 0.6674, 0.143], ["Ag", "8h", 0.3751, 0.8751, 0], ["Cd", "4a", 0, 0, 0.25]]}}, "values": {"formation_energy_eV_per_atom": -0.289, "energy_above_hull_meV_per_atom": 0, "cohesive_energy_eV_per_atom": 2.44, "band_gap_eV": 0.0, "states_at_fermi_level_per_eV_per_atom": 0.67, "unenhanced_sommerfeld_coefficient_mJ_per_K2_per_mol_of_atoms": 1.58, "density_g_per_cm3": 3.61, "volume_Å3_per_atom": 30.41, "magnetic_order": "none", "dimensions_of_bonding": 3, "is_polar": false, "nearest_neighbours_Å": {"Ag–Ag": 2.85, "Ca–Ag": 3.19, "Ca–Cd": 3.41}, "neighbours": {"Ca1": "4 Ag at 3.20 Å, 8 Ca at 3.69 Å and 2 Cd at 3.71 Å", "Ca2": "3 Ag (1 at 3.19 and 2 at 3.20 Å), 2 Cd at 3.41 Å and 4 Ca (3 at 3.69 and 1 at 3.85 Å)", "Ag": "1 Ag at 2.85 Å and 8 Ca (2 at 3.19 and 6 at 3.20 Å)", "Cd": "10 Ca (8 at 3.41 and 2 at 3.71 Å)"}, "lowest_mixture_of_other_formulas": [{"formula": "Ca20Ag9Cd3", "space_group": "P422", "share_of_atoms": 0.889, "formation_energy_eV_per_atom": -0.281, "structure_is_by_analogy": true}, {"formula": "Ca3Cd2", "space_group": "P4_2/mnm", "share_of_atoms": 0.069, "formation_energy_eV_per_atom": -0.31, "structure_is_from": "the Materials Project"}, {"formula": "Ca2Cd", "space_group": "I4/mmm", "share_of_atoms": 0.042, "formation_energy_eV_per_atom": -0.26, "structure_is_by_analogy": true}], "energy_above_that_mixture_meV_per_atom": -7}, "notes_on_the_results": {"notes": ["The relaxed crystal is itself among the listed phases, one built by analogy with a form of Ca₅Cu₂Cd.", "No lower state came from starting with parallel spins."]}, "run_times": {"relaxation_and_ground_state": ["r²SCAN single point (16 atoms, 3×3×3 k-mesh, spin-polarised): 70 s on 4 vCPUs (AMD EPYC).", "r²SCAN relaxation (16 atoms, 75 k-points, 4 steps): 11 s on 16 vCPUs (AMD EPYC).", "r²SCAN single point, 3 runs (16 atoms, 75 k-points, light settings): from 13 s to 33 s (spin-polarised) on 4 vCPUs (AMD EPYC), summing to 73 s.", "r²SCAN single point (16 atoms, 200 k-points): 12 s on 16 vCPUs (AMD EPYC).", "r²SCAN single point with band energies (16 atoms, 5×5×5 k-mesh, bands at 61 k-points): 23 s on 16 vCPUs (AMD EPYC).", "Together these used 22 vCPU-minutes."]}}